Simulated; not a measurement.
{"formula": "FeIrGa", "space_group": "P-62m", "property": "magnetic moments under pressure", "method": {"name": "r²SCAN, from cells of slightly less and more volume with the shape and atoms relaxed, at 0 K", "program": "dft", "known_error": "In our tests of r²SCAN on three strongly magnetic metals, the net moment's fall with pressure was within 12% of the measured one in two of them, but three times too small in YFe₂, and in 29 crystals whose d ln m/d ln V was 1 or more, another meta-GGA found no magnetic order in half, and typically differed by a factor of two in the rest."}, "notes": ["The values leave out spin–orbit coupling.", "The remaining notes are on the crystal's structure and ground state.", "r²SCAN puts the magnetic metals Cr, Fe and Co too low in energy beside many of their compounds, so one that has been made can seem unstable, most of all where that element is among its competing phases.", "r²SCAN can give a metal moments that are too large, or that the real one lacks, and can choose the wrong order."], "structure": {"cell": {"a": 7.158, "c": 2.84}, "sites": [["Fe", "3f", 0.3751, 0, 0], ["Ir", "1a", 0, 0, 0], ["Ir", "2d", "1/3", "2/3", 0.5], ["Ga", "3g", 0.7049, 0, 0.5]], "relaxed_in": "r²SCAN", "starting_structure": "a calculated one from the Alexandria database"}, "values": {"log_moment_slope_with_log_volume": 0.52, "hydrostatic_bulk_modulus_GPa": 186}, "ground_state": {"method": "r²SCAN", "program": "dft", "energy_above_hull_meV_per_atom": 83, "magnetic_order": "ferromagnetic"}, "notes_on_the_results": {"notes": ["With 2% less and more volume (steps of 0.02 in ln V), and the shape and atoms relaxed, in the same magnetic order, the pressure changes by +3.91 and −3.54 GPa, which is a bulk modulus of 186 GPa. Each 1% of volume changes a by 0.26% and c by 0.48%.", "The integral of the spin density's size, which is 1.29 μB per atom, changes by −1.04% when squeezed and by +1.03% when stretched, so d ln m/d ln V is 0.52. The net moment changes by −0.035 and +0.036 μB per formula unit."]}, "run_times": {"this_property": ["r²SCAN relaxation in a fixed cell, 5 runs (9 atoms, 833 k-points, spin-polarised): from 18 s (1 step) to 26 s (2 steps) on 16 vCPUs, summing to 1.8 min."]}}